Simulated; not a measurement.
{"formula": "NiInO3", "space_group": "Pnma", "property": "orbital make-up of the electronic states", "method": {"name": "r²SCAN+U (U = 2.4 eV on Ni), with Löwdin's projections of the states", "program": "our DFT code", "known_error": "In our tests on eleven compounds of Cr to Ni, VASP's U, which acts on other orbitals than our DFT code's, gave the d states 1 to 9 points more of the valence edge, in one made the lowest empty state another band's, and moved the d states' centre up by up to 0.4 eV and the anion's p down by up to 0.6 in the five where those were compared, while another choice of orbitals often changes a share by 10 to 60% of itself."}, "notes": ["Our DFT code projects the states on free atoms' orbitals, made orthogonal by Löwdin's method, and our own script averages over energy, so counts and shares are approximate.", "A shell's centre is the mean energy of the middle 80% of its filled states, over all its element's atoms, and its marks are the means around their 10% and 90% points. Its count includes its share of the bonds, so a formally empty shell has one too.", "What a shell has below the lowest energy that is counted, as in the 2s bands of N, O and F, is left out, so its count can be short.", "Energies are from the Fermi level, and states are counted down to −12 eV, or −17 for In 5s. A shell may have gaps between its marks, so its centre is a mean and needn't be a level. Weight in a distant band can pull a mark far out, and the centre too.", "The U lowers the filled states of the shell that it acts on and raises the empty ones, so these figures depend on its size.", "Densities of states are of both spins, and are converged to about 5%, except beside narrow peaks and in dips. Those at the Fermi level are averaged over about 0.1 eV, so beside a steep edge they take in its tail.", "The rest of the states lies in shells that aren't named, such as most elements' outer s, or in no orbital, as between the atoms. Most metals' empty p shells aren't projected on, so their neighbours' counts and shares take in part of that weight.", "These states are calculated without spin–orbit coupling, which would split In 5p.", "The remaining notes are on the crystal's structure and ground state.", "r²SCAN+U can choose the wrong magnetic order, or give one to a crystal that really has none."], "caution": "The crystal's structure or ground state is in some doubt; see the notes after the results.", "structure": {"cell": {"a": 5.315, "b": 7.514, "c": 5.09}, "sites": [["Ni", "4a", 0, 0, 0], ["In", "4c", 0.0649, 0.25, 0.4771], ["O", "4c", 0.4488, 0.25, 0.6222], ["O", "8d", 0.199, 0.5655, 0.6976]], "relaxed_in": "r²SCAN+U (U = 2.4 eV on Ni)", "starting_structure": "a calculated one from the Alexandria database"}, "values": {"filled_shells": {"Ni 3d": {"electrons_per_atom": 8.1, "centre_eV": -3.66, "lower_mark_eV": -6.0, "upper_mark_eV": -1.5}, "In 5s": {"electrons_per_atom": 0.6, "centre_eV": -5.45, "lower_mark_eV": -7.0, "upper_mark_eV": -2.7}, "In 5p": {"electrons_per_atom": 0.7, "centre_eV": -4.03, "lower_mark_eV": -6.2, "upper_mark_eV": -1.7}, "O 2p": {"electrons_per_atom": 4.9, "centre_eV": -3.23, "lower_mark_eV": -6.1, "upper_mark_eV": -1.1}}, "states_at_the_fermi_level_per_eV_per_atom": 0.14, "mean_states_per_eV_per_atom_in_ranges_from_the_fermi_level": {"−1.5 to 0 eV": 0.54, "−0.3 to 0 eV": 0.17, "0 to 0.3 eV": 0.15, "0 to 1.5 eV": 0.13}, "shares_at_the_fermi_level_percent": {"O 2p": 66, "Ni 3d": 29, "In 5p": 1, "the rest": 4}, "states_at_the_fermi_level_per_eV_per_atom_of_its_element": {"Ni 3d": 0.19, "In 5s": 0.001, "In 5p": 0.006, "O 2p": 0.15}}, "ground_state": {"method": "r²SCAN+U", "program": "our DFT code", "energy_above_hull_meV_per_atom": 68, "magnetic_order": "ferromagnetic"}, "notes_on_the_results": {"notes": ["Within 1.5 eV of the Fermi level the density of states, per eV and atom and averaged over about 0.1 eV, is highest (1.31) at −1.15 eV. Within 1.5 eV of the Fermi level it is lowest (0.040) at the upper end of that range.", "The remaining notes are on the crystal's structure and ground state.", "The electrons with a U may settle in several states, and this is the lowest that a search found in this cell.", "The crystal comes out as a metal with its U, which suits insulators: a U favours moments, and an order of charges or orbitals that would open a gap can be missed."]}, "run_times": {"this_property": ["Our DFT code, r²SCAN+U single point with density of states (20 atoms, 245 k-points, 1,521-point k-mesh for the density of states, spin-polarised): 89 s on 16 vCPUs (AMD EPYC)."]}}